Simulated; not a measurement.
{"reaction": "[Cu(H₂O)₆]²⁺ + C₃H₅O₃⁻ ⇌ [Cu(C₃H₅O₃)(H₂O)₄]⁺ + 2 H₂O", "what": "Binding of C₃H₅O₃⁻, to give Cu(II) with 1 × L-lactate, at a net charge of +1", "ligand": {"name": "L-lactate", "as_a_neutral_molecule": "C₃H₆O₃", "SMILES_without_its_movable_protons,_and_with_its_donors_numbered": "[O-:1][C@@H](C)C([O-:2])=[O:3]"}, "about": "An equilibrium in water at 25 °C and infinite dilution, of the sort that decides what wet etches, cleans and polishes dissolve and keep in solution. A complex here has one central atom, and is given in its lowest form found, with whatever number of bound waters that has. Ions and ligands are crossed to fill series, so many of these species would really precipitate, polymerise or react further, or form too slowly to be seen, and none of that is considered.", "series": ["Binding of C₃H₅O₃⁻, to give M(II) with 1 × L-lactate, at a net charge of +1", "Binding of L, with a charge of −1, to give Cu(II) with 1 × L, at a net charge of +1", "Binding of C₃H₅O₃⁻, to give Cu(II) with n × L-lactate, at a net charge of +2 − n"], "method": {"solvent": "There are two models of the water, both inside a continuum. The fuller one gives each solute 12 explicit outer waters, beyond any that are bound to its centre. The other has no outer waters. The continuum has no hydrogen bonds, and hydrates small or highly charged ions too weakly, so without outer waters a reaction that neutralises charge is often too favourable by many powers of ten.", "structures": "The learned potential OrbMol-v2, with a cheap continuum and corrections from DFT, searched the number of bound waters, the donors, the protons' places, the shape and the conformation. The lowest forms were then relaxed in B3LYP-D4 by PySCF, in C-PCM water with SMD's radii, with def2-SVP on H to F, def2-TZVP on heavier atoms (less the main groups' f functions), and diffuse functions on N, chalcogens and halogens. They were ranked by their free energy in ωB97M-V, the main method, less 8 kJ/mol for each bound water, which is our estimate of its gain from outer waters. The lowest was given outer waters, as were any close second and any likely form with one or two more bound waters, which may last only among outer ones. The lowest of those was then taken, by that method and the potential's vibrations, or by DFT's own where those were in doubt. It's used in every method. The model with no outer waters uses the form from which that cluster was begun, which needn't be its own lowest. Except under its clusters, a species is described below as it is with no outer waters.", "outer_waters": "The learned potential searched about 250 arrangements of the outer waters on that form, and B3LYP-D4 relaxed the whole of the likeliest cluster in which the solute keeps its protons and ligands. Its vibrations are from one-sided differences of DFT's forces, less the potential's estimate of their anharmonic error. A solute X has the chemical potential of X(H₂O)₁₂, less that of (H₂O)₁₂ at a twelfth of the liquid's concentration. One minimum so stands for the liquid's many arrangements. Bound waters may come off as it relaxes, which leaves more than 12 outer ones, and those further ones are subtracted at water's own chemical potential. The solute's conformation isn't searched again among the waters, so it may keep an inner hydrogen bond that they would really open. A free ligand, or an ion with only water's ligands, usually has the mean of two or three independent searches. Any CCSD(T) value with outer waters is ωB97M-V's, plus what CCSD(T) changes in the reaction without them, in which each proton is for this counted as H₃O⁺ less H₂O. There is none if a species has another form among the waters.", "free_energies": "All methods share the terms for nuclear motion: a rigid rotor with B3LYP-D4's unscaled harmonic vibrations, from differences of its forces, with Grimme's free-rotor entropy for modes under about 100 cm⁻¹. Small imaginary wavenumbers, which waters' nearly free turns often give, count as real. The terms include the spin's multiplicity and the symmetry number, which for a complex and its clusters is that of its donors on the nearest ideal polyhedron, halved if it's chiral and its ligand isn't. A linear complex has the whole molecule's, if that is larger. Other forms, conformers and orbital degeneracy aren't counted. Solutes are at 1 mol/L, and water is the pure liquid.", "energies": "Final energies are single points by PySCF, in the def2-TZVPD basis with density fitting, in SMD's continuum of water at 25 °C, with SMD18's radii for Br and I and at least 2 Å for each metal. Elements past Kr have def2's scalar-relativistic core potentials, and there is no other relativity, no spin–orbit coupling and no counterpoise correction. The second continuum is C-PCM, with 1.2 times the van der Waals radii (1.32 Å for H, and at least 2.4 Å for metals) and no surface tensions. The values in a vacuum are on the same structures. There most ions with two or more negative charges don't bind their last electrons, which only the basis holds in. Open shells are unrestricted. Several fillings of the centre's open shell were tried where its levels lie close.", "water": "With outer waters, a water molecule's chemical potential is the step from (H₂O)₁₂ to (H₂O)₁₃, by the means of about 16 searches of each. Without them, it's that of one molecule in the continuum, at 55.34 mol/L.", "properties": "Charges, spins and Wiberg's bond orders are of ωB97M-V's orbitals in SMD, in intrinsic atomic orbitals that are built on the free atoms' Hartree–Fock orbitals. The frontier levels are that calculation's too, where the lowest empty one is often a diffuse state, and the dipole is about the centre of mass.", "tests": "Of 464 species that were searched again with twice the starts, 13 came out over 14 kJ/mol lower with outer waters, which is 2.5 powers of ten in a constant, and 13 as much higher. The largest fall was 25 kJ/mol. Of 925 searches of outer waters on ions that had several, 1 ended over 25 kJ/mol above their middle one, or the lower of two. Such a stray is left out, but wouldn't be noticed in a complex with a ligand, which nearly always has only one. In 189 reactions with no outer waters, ωB97M-V/def2-QZVPPD was 2.9 kJ/mol from the main method on average (4.2% of their free energies' mean size). In 189 reactions with no outer waters, ωB97M-V by Psi4 was 0.9 kJ/mol from the main method on average (1.3% of their free energies' mean size).", "runs": "The runs below include those on rival forms, whose warnings needn't apply to the forms that are used."}, "results": [{"model": "with 12 outer waters", "equation": "[Cu(H₂O)₆]²⁺ + C₃H₅O₃⁻ ⇌ [Cu(C₃H₅O₃)(H₂O)₄]⁺ + 2 H₂O", "known_error": "Against 553 binding constants that were measured, or follow from measured constants, ωB97M-V's values with 12 outer waters were 2.5 powers of ten off on average (50% of their mean size), with a mean error of +1.8. The other methods' average misses were: PBE0-D3(BJ) 3.3, r²SCAN-D4 2.9, CCSD(T) 2.5 (on 131). Between like-charged cases that differ only in the ion or the ligand, the 2741 changes were off by 67% of their measured mean size, and 92% of the 1754 of a power of ten or more had the right sign. Within one oxidation state, the 2708 changes were off by 67% of their measured mean size, and 92% of the 1736 of a power of ten or more had the right sign. The check of ωB97M-V, whose marks were 2 powers of ten, 50% and 85%, was missed. For the 172 with a ligand that we class, like this one, as binding by two donors, the mean error was +2.3, with a standard deviation of 1.8. For the 137 with this case's charges, the mean error was +1.3, with a standard deviation of 2.0. For the 59 with this ion, the mean error was +2.8, with a standard deviation of 2.0. For the 6 with this ligand, the mean error was +2.2, with a standard deviation of 1.1.", "scatter": "Independent searches of one solute's outer waters scatter by about 6 kJ/mol, which here is a standard deviation of about 1.3 in the value.", "log₁₀ K of binding": {"ωB97M-V": 4.1, "PBE0-D3(BJ)": 5.3, "r²SCAN-D4": 4.9}, "agreement": "The 3 methods agree in sign, and span 1.2, or 29% of ωB97M-V's value. They share the structures and the model of the water, whose errors aren't in that spread."}, {"model": "with no outer waters", "equation": "[Cu(H₂O)₆]²⁺ + C₃H₅O₃⁻ ⇌ [Cu(C₃H₅O₃)(H₂O)₄]⁺ + 2 H₂O", "known_error": "Against 553 binding constants that were measured, or follow from measured constants, ωB97M-V's values with no outer waters were 9.3 powers of ten off on average (185% of their mean size), with a mean error of +9.3. The other methods' average misses were: PBE0-D3(BJ) 10.0, r²SCAN-D4 10.1, LC-ωPBE-D3(BJ) 10.4, CCSD(T) 9.1 (on 188). Between like-charged cases that differ only in the ion or the ligand, the 2741 changes were off by 121% of their measured mean size, and 93% of the 1754 of a power of ten or more had the right sign. Within one oxidation state, the 2708 changes were off by 120% of their measured mean size, and 93% of the 1736 of a power of ten or more had the right sign. The check of ωB97M-V, whose marks were 2 powers of ten, 50% and 85%, was missed. For the 172 with a ligand that we class, like this one, as binding by two donors, the mean error was +9.8, with a standard deviation of 4.6. For the 137 with this case's charges, the mean error was +7.7, with a standard deviation of 4.2. For the 59 with this ion, the mean error was +9.6, with a standard deviation of 5.4. For the 6 with this ligand, the mean error was +6.3, with a standard deviation of 2.4.", "log₁₀ K of binding": {"ωB97M-V": 8.6, "PBE0-D3(BJ)": 8.8, "r²SCAN-D4": 9.4, "LC-ωPBE-D3(BJ)": 9.6}, "agreement": "The 4 methods agree in sign, and span 1.0, or 12% of ωB97M-V's value. They share the structures and the model of the water, whose errors aren't in that spread.", "in_another_continuum": {"ωB97M-V in C-PCM": 11.6}}], "free_energy's_parts_kJ_per_mol": {"ωB97M-V energy in a vacuum": -750.8, "ωB97M-V SMD solvation": 713.2, "B3LYP-D4 nuclear motion, with spin and symmetry": -11.7, "total with no outer waters": -49.3, "ωB97M-V change to the model with outer waters": 26.0, "total with 12 outer waters": -23.4}, "species": [{"species": "[Cu(H₂O)₆]²⁺", "spin": "doublet", "spins_tried": ["doublet"], "ωB97M-V_⟨S²⟩": 0.751, "coordination_number": 6, "shape": "octahedral", "bonds_to_the_centre": [{"donor": "H₂O", "B3LYP-D4_lengths_Å": [2.022, 2.025, 2.027, 2.028, 2.302, 2.309], "ωB97M-V_bond_orders": [0.18, 0.18, 0.18, 0.18, 0.07, 0.07]}], "ωB97M-V_charges_e": {"Cu": 1.49, "H₂O, on average": 0.09}, "ωB97M-V_spin_on_the_centre": 0.81, "most_positive_proton": {"on": "O", "ωB97M-V_charge_e": 0.442, "B3LYP-D4_bond_length_Å": 0.973}, "ωB97M-V_levels_eV": {"highest filled": -11.1, "lowest empty": -1.126}, "ωB97M-V_dipole_D": 3.8, "ωB97M-V_SMD_solvation_energy_kJ_per_mol": -919.8, "B3LYP-D4_zero_point_energy_kJ_per_mol": 385.2, "B3LYP-D4_symmetric_stretch_of_the_bonds_to_the_centre_cm⁻¹": 373, "symmetry_number": 24, "searched": {"relaxations by the learned potential": 264, "constitutions ranked by DFT": 8, "forms that DFT began to relax": 6}, "other_forms": [{"form": "[Cu(H₂O)₅]²⁺", "spin": "doublet", "shape": "square pyramidal", "donors": {"H₂O": 5}, "free_energy_above_it_with_no_outer_waters_kJ_per_mol": {"ωB97M-V": 5.5, "PBE0-D3(BJ)": 2.9, "r²SCAN-D4": 5.8, "LC-ωPBE-D3(BJ)": -0.2}}, {"form": "[Cu(H₂O)₄]²⁺", "spin": "doublet", "shape": "square planar", "donors": {"H₂O": 4}, "free_energy_above_it_with_no_outer_waters_kJ_per_mol": {"ωB97M-V": 33.1, "PBE0-D3(BJ)": 29.0, "r²SCAN-D4": 35.6, "LC-ωPBE-D3(BJ)": 23.6}}], "its_clusters_with_outer_waters": [{"hydrogen_bonds_given_to_the_outer_waters": 12, "hydrogen_bonds_taken_from_them": 5, "ωB97M-V_charge_on_them_e": 0.58, "B3LYP-D4_bonds_to_the_centre_Å": {"H₂O": [2.018, 2.023, 2.03, 2.035, 2.403, 2.435]}, "ωB97M-V_chemical_potential_less_that_with_no_outer_waters_kJ_per_mol": -25.5}, {"hydrogen_bonds_given_to_the_outer_waters": 12, "hydrogen_bonds_taken_from_them": 4, "ωB97M-V_charge_on_them_e": 0.6, "B3LYP-D4_bonds_to_the_centre_Å": {"H₂O": [1.963, 1.994, 2.066, 2.082, 2.33, 2.508]}, "ωB97M-V_chemical_potential_less_that_with_no_outer_waters_kJ_per_mol": -27.8}, {"hydrogen_bonds_given_to_the_outer_waters": 12, "hydrogen_bonds_taken_from_them": 4, "ωB97M-V_charge_on_them_e": 0.62, "B3LYP-D4_bonds_to_the_centre_Å": {"H₂O": [2.004, 2.019, 2.022, 2.033, 2.425, 2.428]}, "ωB97M-V_chemical_potential_less_that_with_no_outer_waters_kJ_per_mol": -25.9}]}, {"species": "C₃H₅O₃⁻", "spin": "singlet", "the_ligands'_movable_protons_are_on": {"alcohol O": 1}, "most_positive_proton": {"on": "O", "ωB97M-V_charge_e": 0.384, "B3LYP-D4_bond_length_Å": 0.98}, "ωB97M-V_most_negative_donor's_charge_e": -0.77, "ωB97M-V_levels_eV": {"highest filled": -9.584, "lowest empty": 1.134}, "ωB97M-V_dipole_D": 5.83, "ωB97M-V_SMD_solvation_energy_kJ_per_mol": -272.2, "B3LYP-D4_zero_point_energy_kJ_per_mol": 213.9, "symmetry_number": 1, "searched": {"relaxations by the learned potential": 132, "constitutions ranked by DFT": 2, "forms that DFT began to relax": 1}, "its_clusters_with_outer_waters": [{"hydrogen_bonds_given_to_the_outer_waters": 1, "hydrogen_bonds_taken_from_them": 5, "ωB97M-V_charge_on_them_e": -0.31, "ωB97M-V_chemical_potential_less_that_with_no_outer_waters_kJ_per_mol": -4.3}, {"hydrogen_bonds_given_to_the_outer_waters": 1, "hydrogen_bonds_taken_from_them": 6, "ωB97M-V_charge_on_them_e": -0.35, "ωB97M-V_chemical_potential_less_that_with_no_outer_waters_kJ_per_mol": -0.4}, {"hydrogen_bonds_given_to_the_outer_waters": 0, "hydrogen_bonds_taken_from_them": 6, "ωB97M-V_charge_on_them_e": -0.38, "ωB97M-V_chemical_potential_less_that_with_no_outer_waters_kJ_per_mol": -7.4}]}, {"species": "[Cu(C₃H₅O₃)(H₂O)₄]⁺", "spin": "doublet", "spins_tried": ["doublet"], "ωB97M-V_⟨S²⟩": 0.751, "coordination_number": 6, "shape": "octahedral", "opposite_each_other": ["H₂O and H₂O", "H₂O and alcohol OH of C₃H₅O₃", "H₂O and carboxyl O of C₃H₅O₃"], "bonds_to_the_centre": [{"donor": "carboxyl O of C₃H₅O₃", "B3LYP-D4_lengths_Å": [1.936], "ωB97M-V_bond_orders": [0.26]}, {"donor": "alcohol OH of C₃H₅O₃", "B3LYP-D4_lengths_Å": [2.036], "ωB97M-V_bond_orders": [0.16]}, {"donor": "H₂O", "B3LYP-D4_lengths_Å": [2.02, 2.056, 2.347, 2.353], "ωB97M-V_bond_orders": [0.17, 0.15, 0.07, 0.07]}], "ωB97M-V_charges_e": {"Cu": 1.45, "C₃H₅O₃": -0.72, "H₂O, on average": 0.07}, "ωB97M-V_spin_on_the_centre": 0.79, "the_ligands'_movable_protons_are_on": {"alcohol O, bound to the centre": 1}, "most_positive_proton": {"on": "O", "ωB97M-V_charge_e": 0.44, "B3LYP-D4_bond_length_Å": 0.973}, "ωB97M-V_levels_eV": {"highest filled": -10.281, "lowest empty": -0.75}, "ωB97M-V_dipole_D": 20.07, "ωB97M-V_SMD_solvation_energy_kJ_per_mol": -417.2, "B3LYP-D4_zero_point_energy_kJ_per_mol": 476.7, "symmetry_number": 1, "searched": {"relaxations by the learned potential": 176, "constitutions ranked by DFT": 32, "forms that DFT began to relax": 9}, "other_forms": [{"form": "[Cu(C₃H₅O₃)(H₂O)₃]⁺", "spin": "doublet", "shape": "square pyramidal", "donors": {"alcohol OH of C₃H₅O₃": 1, "carboxyl O of C₃H₅O₃": 1, "H₂O": 3}, "the_ligands'_movable_protons_are_on": {"alcohol O, bound to the centre": 1}, "free_energy_above_it_with_no_outer_waters_kJ_per_mol": {"ωB97M-V": 1.4, "PBE0-D3(BJ)": -1.9, "r²SCAN-D4": 1.2, "LC-ωPBE-D3(BJ)": -4.7}}, {"form": "[Cu(C₃H₅O₃)(H₂O)₂]⁺", "spin": "doublet", "shape": "square planar", "donors": {"alcohol OH of C₃H₅O₃": 1, "carboxyl O of C₃H₅O₃": 1, "H₂O": 2}, "the_ligands'_movable_protons_are_on": {"alcohol O, bound to the centre": 1}, "free_energy_above_it_with_no_outer_waters_kJ_per_mol": {"ωB97M-V": 9.2, "PBE0-D3(BJ)": 3.3, "r²SCAN-D4": 9.0, "LC-ωPBE-D3(BJ)": -1.6}}], "B3LYP-D4_harmonic_wavenumbers_cm⁻¹": "35 56 59 73 90 90 111 118 130 141 149 153 166 170 181 200 234 254 261 274 286 297 357 360 383 390 403 417 484 489 531 559 634 681 685 766 856 927 1037 1097 1105 1226 1331 1335 1377 1409 1439 1457 1574 1578 1580 1584 1657 3043 3084 3133 3147 3734 3741 3751 3764 3765 3807 3815 3843 3843", "B3LYP-D4_atoms_Å": "Cu 0.000 0.000 0.000; O -0.418 0.674 -1.875; C -1.461 1.676 -1.897; C -2.773 1.112 -2.426; C -1.615 2.217 -0.469; O -1.036 1.563 0.479; O -2.294 3.233 -0.285; H -1.116 2.505 -2.534; H -2.620 0.704 -3.437; H -3.522 1.914 -2.488; H -3.154 0.316 -1.769; O 0.301 -0.464 1.981; O 1.079 -1.608 -0.573; O -1.854 -1.440 0.011; O 2.029 1.191 -0.032; H -0.551 0.012 -2.574; H 0.178 0.308 2.558; H 1.193 -0.796 2.177; H 1.794 -1.392 -1.196; H 0.535 -2.281 -1.018; H -1.680 -2.314 0.392; H -2.188 -1.621 -0.882; H 2.285 1.428 -0.938; H 2.796 0.714 0.321", "its_clusters_with_outer_waters": [{"hydrogen_bonds_given_to_the_outer_waters": 8, "hydrogen_bonds_taken_from_them": 4, "ωB97M-V_charge_on_them_e": 0.34, "B3LYP-D4_bonds_to_the_centre_Å": {"carboxyl O of C₃H₅O₃": [1.936], "alcohol OH of C₃H₅O₃": [2.037], "H₂O": [1.997, 2.042, 2.397, 2.514]}, "ωB97M-V_chemical_potential_less_that_with_no_outer_waters_kJ_per_mol": -22.5}], "the_first_cluster's_B3LYP-D4_atoms_Å": "Cu 0.000 0.000 0.000; O -1.008 0.929 -1.508; C -1.766 2.070 -1.086; C -3.265 1.785 -1.044; C -1.252 2.471 0.299; O -0.518 1.624 0.917; O -1.574 3.569 0.787; H -1.560 2.906 -1.775; H -3.625 1.515 -2.047; H -3.806 2.683 -0.714; H -3.483 0.959 -0.351; O 1.082 -0.488 1.662; O 0.493 -1.638 -1.030; O -1.936 -1.205 0.739; O 2.038 1.129 -0.946; H -1.439 0.446 -2.276; H 1.150 0.318 2.248; H 2.028 -0.744 1.535; H 1.330 -1.496 -1.557; H 0.695 -2.423 -0.445; H -1.584 -1.820 1.414; H -2.157 -1.767 -0.030; H 1.743 1.755 -1.624; H 2.466 0.384 -1.436; O 2.907 -1.205 -2.035; H 3.329 -1.807 -1.370; H 3.245 -1.454 -2.927; O 1.678 1.669 3.168; H 2.347 1.959 2.507; H 1.009 2.395 3.222; O 3.790 -1.801 -4.571; H 4.754 -1.893 -4.634; H 3.444 -2.641 -4.913; O -2.009 -2.530 -1.803; H -1.045 -2.377 -1.681; H -2.107 -3.471 -2.012; O 3.715 -2.803 0.025; H 2.849 -3.217 0.227; H 3.814 -2.106 0.713; O -0.315 -2.650 2.556; H -0.339 -2.861 3.502; H 0.236 -1.837 2.462; O -0.263 3.644 3.269; H -0.729 3.676 2.398; H 0.043 4.550 3.428; O 3.163 -0.260 4.513; H 2.583 -0.934 4.899; H 2.556 0.452 4.209; O 1.079 -3.750 0.503; H 0.743 -4.600 0.178; H 0.579 -3.552 1.332; O -2.140 -0.399 -3.484; H -2.192 -1.274 -3.026; H -1.529 -0.535 -4.225; O 3.827 -0.738 1.846; H 3.701 -0.701 2.823; H 3.914 0.203 1.574; O 3.541 1.929 1.144; H 3.032 1.749 0.311; H 4.197 2.606 0.925"}], "run_times": ["a search by a learned potential (OrbMol-v2, with a cheap continuum), with single points by B3LYP-D4 in C-PCM water in PySCF, 3 runs (3 to 19 atoms): 18 to 197 s each on 8 vCPUs (AMD EPYC).", "relaxation of the likeliest forms by B3LYP-D4 in C-PCM water, in PySCF (19 atoms): 597 s on 8 vCPUs (AMD EPYC).", "a search by a learned potential (OrbMol-v2, with a cheap continuum), with single points and forces by B3LYP-D4 in C-PCM water in PySCF, 2 runs (19 to 27 atoms): 230 to 1,296 s each on 8 vCPUs (AMD EPYC).", "relaxation of the likeliest forms by B3LYP-D4 in C-PCM water, in PySCF, 2 runs (3 to 11 atoms): 17 to 46 s each on 4 vCPUs (AMD EPYC).", "vibrations by B3LYP-D4 in C-PCM water, in PySCF, 2 runs (3 to 11 atoms): 5 to 102 s each on 4 vCPUs (AMD EPYC, Intel Xeon).", "def2-TZVPD single points in PySCF, in four functionals in SMD water, and in ωB97M-V also in C-PCM and a vacuum, 10 runs (3 to 27 atoms): 11 to 2,257 s each on 4 vCPUs (AMD EPYC, Intel Xeon).", "vibrations by B3LYP-D4 in C-PCM water, in PySCF, 6 runs (13 to 24 atoms): 98 to 874 s each on 16 vCPUs (AMD EPYC, Intel Xeon).", "a search of outer waters by a learned potential (OrbMol-v2, with a cheap continuum), 7 runs (47 to 60 atoms): 733 to 1,164 s each on 32 vCPUs (AMD EPYC).", "relaxation with outer waters by B3LYP-D4 in C-PCM water, in PySCF, 6 runs (47 to 55 atoms): 495 to 1,263 s each on 16 vCPUs (AMD EPYC).", "vibrations with outer waters by B3LYP-D4 in C-PCM water, in PySCF, 16 runs (47 to 60 atoms): 1,635 to 2,494 s each on 32 vCPUs (AMD EPYC, Intel Xeon).", "def2-TZVPD single points in PySCF, in three functionals in SMD water, 6 runs (47 to 55 atoms): 675 to 1,498 s each on 16 vCPUs (AMD EPYC).", "relaxation of the likeliest forms by B3LYP-D4 in C-PCM water, in PySCF (27 atoms): 1,260 s on 16 vCPUs (Intel Xeon).", "relaxation with outer waters by B3LYP-D4 in C-PCM water, in PySCF (60 atoms): 1,330 s on 32 vCPUs (AMD EPYC).", "def2-TZVPD single points in PySCF, in three functionals in SMD water (60 atoms): 1,811 s on 32 vCPUs (AMD EPYC)."]}